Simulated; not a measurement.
{"formula": "Cu2Cr3NbS8", "space_group": "Pmna", "property": "band gap", "method": {"name": "HSE06, without phonons or spin–orbit coupling", "program": "dft", "known_error": "In our tests on 44 magnetic insulators of 3d metals, HSE06 missed the measured gap, mostly an edge of absorption, by 0.7 eV on average, and was usually too wide."}, "notes": ["Whether the gap is direct is judged in the zone of the magnetic cell, which is twice as large as the crystal's primitive cell and folds its bands.", "HSE06 can open a false gap in a magnetic chalcogenide, pnictide or intermetallic compound of V, Cr, Fe, Co or Ni that is really a metal, or make a real gap far too wide: in one of our tests three times the measured one.", "The remaining notes are on the crystal's structure and ground state.", "r²SCAN can give a metal moments that are too large, or that the real one lacks, and can choose the wrong order."], "caution": "The crystal's structure or ground state is in some doubt; see the notes after the results.", "structure": {"cell": {"a": 7.098, "b": 6.964, "c": 9.931}, "sites": [["Cu", "4h", 0, 0.2335, 0.3744], ["Cr", "2a", 0, 0, 0], ["Cr", "4g", 0.25, 0.7438, 0.25], ["Nb", "2d", 0, 0.5, 0], ["S", "4h", 0, 0.0258, 0.7595], ["S", "4h", 0, 0.4954, 0.7526], ["S", "8i", 0.2409, 0.2456, 0.9934]], "relaxed_in": "r²SCAN", "starting_structure": "a calculated one from the Materials Project"}, "values": {"band_gap_eV": 0.41, "gap_type": "direct", "least_direct_gap_eV": 0.41}, "ground_state": {"method": "r²SCAN", "program": "dft", "energy_above_hull_meV_per_atom": 0, "band_gap_eV": 0.0, "magnetic_order": "antiferromagnetic"}, "notes_on_the_results": {"notes": ["The remaining notes are on the crystal's structure and ground state.", "The crystal's relaxation began in space group P222_1 with 28 atoms in the primitive cell, and ended within 0.03 Å of the higher symmetry of space group Pmna.", "The ground state's bands, in r²SCAN, touch or overlap only slightly, and that functional can close a real gap."]}, "run_times": {"this_property": ["HSE06 single point with band energies, 3 runs (56 atoms, 4 k-points, spin-polarised): from 3.1 min (bands at 5 k-points) to 5.1 min (bands at 4 k-points) on 32 vCPUs (Intel Xeon), summing to 12 min.", "PBEsol+U single point, 6 runs (56 atoms, 4 k-points, spin-polarised): 43 to 69 s each on 4 vCPUs (Intel Xeon), summing to 6.0 min.", "PBEsol+U search for the lowest filling of the orbitals (56 atoms, 4 k-points, spin-polarised, light settings): 1.7 min on 4 vCPUs (Intel Xeon).", "Together these used 6.7 vCPU-hours."]}}